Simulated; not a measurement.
{"formula": "KF5", "space_group": "P-1", "property": "orbital make-up of the electronic states", "method": {"name": "r²SCAN, with Löwdin's projections of the states", "program": "our DFT code", "known_error": "In our tests on 61 crystals, our DFT code and VASP agreed within 0.05 eV on a centre and 1 point on a share nine times in ten, but another choice of orbitals often changes a share by 10 to 60% of itself, and typically moves a centre by 0.1 eV, or by 0.3 for an early metal's d and 0.7 for a metal's p."}, "notes": ["Our DFT code projects the states on free atoms' orbitals, made orthogonal by Löwdin's method, and our own script averages over energy, so counts and shares are approximate.", "A shell's centre is the mean energy of the middle 80% of its filled states, over all its element's atoms, and its marks are the means around their 10% and 90% points. Its count includes its share of the bonds, so a formally empty shell has one too.", "What a shell has below the lowest energy that is counted, as in the 2s bands of N, O and F, is left out, so its count can be short.", "Energies are from the valence-band top, and states are counted down to −12 eV, or −17 for K 3p. A shell may have gaps between its marks, so its centre is a mean and needn't be a level. Weight in a distant band can pull a mark far out, and the centre too.", "The shares of the highest filled and the lowest empty state are means over any states that are degenerate with them. Those within 0.3 eV can differ, since a flatter band nearby can outweigh that state.", "The rest of the states lies in shells that aren't named, such as most elements' outer s, or in no orbital, as between the atoms. Most metals' empty p shells aren't projected on, so their neighbours' counts and shares take in part of that weight.", "The remaining notes are on the crystal's structure and ground state.", "DFT overbinds the F₃⁻ ion. In our test of the free ion, F⁻ and F₂ bind by 1.03 eV in CCSD(T), but by 1.76 in r²SCAN and 1.24 in HSE06. So a crystal that holds it can seem more stable than it is, by about that difference for each ion. In our tests on three salts of Br₃⁻ and I₃⁻, which are measured from the solid halogens, r²SCAN and HSE06 differed by under 0.1 eV, against 0.6 to 0.7 for those of F₃⁻.", "The gap of a halide in r²SCAN is typically 25 to 35% too narrow, by our tests."], "values": {"filled_shells": {"K 3p": {"electrons_per_atom": 6.0, "centre_eV": -9.57, "lower_mark_eV": -9.6, "upper_mark_eV": -9.5}, "F 2p": {"electrons_per_atom": 5.1, "centre_eV": -2.26, "lower_mark_eV": -5.5, "upper_mark_eV": -0.4}}, "shares_within_0.3_eV_of_the_valence_band_top_percent": {"F 2p": 99, "the rest": 1}, "shares_within_0.3_eV_of_the_conduction_band_bottom_percent": {"F 2p": 97, "the rest": 3}, "shares_of_the_highest_filled_state_percent": {"F 2p": 99, "the rest": 1}, "shares_of_the_lowest_empty_state_percent": {"F 2p": 96, "the rest": 4}}, "structure": {"cell": {"a": 5.546, "b": 5.828, "c": 6.36, "alpha": 91.47, "beta": 97.33, "gamma": 112.06}, "sites": [["K", "2i", 0.207, 0.3014, 0.2379], ["F", "2i", 0.0297, 0.2631, 0.7996], ["F", "2i", 0.2182, 0.8423, 0.0702], ["F", "2i", 0.2852, 0.7399, 0.6183], ["F", "2i", 0.2871, 0.9915, 0.6182], ["F", "2i", 0.3057, 0.3739, 0.6547]], "relaxed_in": "r²SCAN", "starting_structure": "a calculated one from the Materials Project"}, "ground_state": {"method": "r²SCAN", "program": "our DFT code", "energy_above_hull_meV_per_atom": 32, "magnetic_order": "none"}, "notes_on_the_results": {"notes": ["The highest energy at which K 3p holds most of the states is −9.49 eV, and the next band begins 2.85 eV above that.", "The remaining notes are on the crystal's structure and ground state.", "The crystal's relaxation began in space group I4_1/a with 12 atoms in the primitive cell, and didn't keep that symmetry."]}, "run_times": {"this_property": ["Our DFT code, r²SCAN single point with density of states (12 atoms, 100 k-points, 1,089-point k-mesh for the density of states): 86 s on 4 vCPUs (Intel Xeon)."]}}